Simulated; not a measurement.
{"material": "In₀.₃₁₂₅Al₀.₆₈₇₅N/Al₀.₀₆₂₅Ga₀.₉₃₇₅N on In₀.₃₁₂₅Al₀.₆₈₇₅N(0001)", "family": "junctions of wurtzite nitrides and oxides", "design": {"substrate": "In0.3125Al0.6875N", "face": "0001", "first": "In0.3125Al0.6875N", "second": "Al0.0625Ga0.9375N"}, "junction": "In₀.₃₁₂₅Al₀.₆₈₇₅N/Al₀.₀₆₂₅Ga₀.₉₃₇₅N on In₀.₃₁₂₅Al₀.₆₈₇₅N(0001)", "substrate": "In0.3125Al0.6875N", "face": "0001", "method": "VASP 6.6.1, with our DFT code for larger cells. Each layer is strained to the substrate's lattice and relaxed in r²SCAN+rVV10. Its band edges are HSE06's, plus the shift that spin–orbit coupling gives the valence edge in r²SCAN. A superlattice of the two, relaxed in r²SCAN, lines them up. An alloy's conduction edge is the centre of its lowest unfolded valley. For the first layer, our DFT code then relaxed the small cell and several random ones of 256 atoms in r²SCAN+rVV10, under the same strain, and calculated their levels in HSE06. The random cells' mean edges take the place of the small cell's. They are lined up with that cell by the mean potential at their atoms. The two programs' energies are matched at the small cell's highest filled and lowest empty levels, and our DFT code's unfolded weights are scaled to match VASP's in the small cell. The superlattice, the spin–orbit shift and the structures that are shown are the small cell's.", "check_against_measurements": {"summary": "Against ten measured wurtzite junctions, all with GaN or ZnO as one side, changes in the barrier for holes were worse than predicting none. That comes from ScAlN on GaN, which missed a second-hand value (Jin et al., 2020, as quoted by Lonergan et al., 2026) by 0.79 eV. Our DFT code gives the same barrier within 0.01, and the cause is unchecked. Scandium was left out of these rules after that was seen. The other nine missed by 0.07 on average, where their measured barriers average only 0.11 and none is over 0.25, so they miss the bar too. Of four barriers for electrons, two came out at about half the measured value, and one at over twice it. Larger barriers are unchecked, and the gaps weren't scored.", "properties": {"barrier for electrons": {"bar": "missed, with only four measured junctions against the six needed, which were 0.18 eV off on barriers that average 0.33", "least_change_taken_as_resolved": "0.35 eV"}, "barrier for holes": {"bar": "missed, with an error in a change of 0.25 eV, or 0.09 without one junction with scandium, where predicting no change has 0.17 and the bar is half of that", "least_change_taken_as_resolved": "0.35 eV"}}, "failed": {"barrier for holes, counting one junction with scandium, which was then left out of the family": "an error in a change of 0.25 eV, against a bar of 0.09 and 0.17 for predicting no change"}}, "limits": "The atoms are at rest and the interfaces abrupt. Each layer is taken as coherent and uniform, whether or not it could be grown so. This method's gaps are mostly too small, by up to about 0.3 eV in cubic III–V compounds, 0.5 in cubic II–VI ones and 0.9 in ZnO, so it can close a narrow gap that is really open. On this polar face the layers' polarisation gives them fields. The barriers are the steps at the interfaces, without those. In the first layer, the small cell lines indium up in a chain, which tends to lift and split its top valence levels. That is why the edges are from larger cells. The splitting and the structures that are shown, the superlattice's too, have the chain, and aren't the random alloy's. The random cells' standard errors are only from the scatter between them, and their edges aren't known to have converged with their size. In the first layer, the highest level of some random cells is a tail state with little of Γ's weight, and their band itself lies lower. The alloy of the second layer has only its small cell. An alloy's small cell can split its top valence bands without any strain, which lifts its valence edge. The small cell also mixes the valleys, so the conduction edge can lie 0.3 eV or more above the cell's lowest level, and is then uncertain by about 0.1. The line-up is the mean over two cuts of the alloy's cell, of which the first is shown. The check against measurements was made without the larger cells, so it doesn't test that step.", "definition": "A barrier is the step in energy that a carrier meets in passing from the first layer into the second, as the mean of the superlattice's two interfaces. For electrons it is the second layer's conduction edge less the first's, and for holes the first layer's valence edge less the second's.", "barriers_eV": {"HSE06": {"electrons": 0.14, "holes": -0.238}, "HSE06 with spin–orbit coupling": {"electrons": 0.14, "holes": -0.24}}, "alignment_as_calculated": "of type II, with electrons in the first layer and holes in the second, whose edges lie 2.94 eV apart, though its smaller barrier is near enough to zero for the method's error to change the type", "fields_along_0001_in_the_superlattices_layers_MV_per_cm": [0.3, 0.3], "first_layer": {"material": "In0.3125Al0.6875N", "cell": "one special quasirandom structure of 32 atoms, and 12 random cells of 256 for its edges", "unstrained_a_by_Vegards_law_A": 3.24, "mean_strain_in_plane_percent": 0.0, "strain_along_growth_axis_percent": 0.47, "mean_tensile_stress_in_plane_GPa": 0.7, "mean_bond_lengths_A": {"Al–N": 1.921, "In–N": 2.113}, "band_gap_eV": {"HSE06": 3.18, "HSE06 with spin–orbit coupling": 3.182}, "standard_errors_of_the_random_cells_mean_eV": {"valence_edge": 0.025, "conduction_edge": 0.011, "gap": 0.033}, "small_cells_HSE06_valleys_above_its_own_conduction_edge_eV": {"Γ": [0.0], "U": [2.08, 2.07, 2.08], "K": [2.74], "M": [2.93, 2.89, 2.94]}, "small_cells_r2SCAN_splitting_of_top_two_valence_bands_by_strain_and_its_low_symmetry_eV": 0.052, "small_cells_own_highest_level_above_the_valence_edge_eV": 0.233, "structure_before_relaxing": {"cell_A": [[6.48, 0.0, 0.0], [-3.24, 5.612, 0.0], [0.0, 0.0, 10.404]], "symbols": ["In", "N", "Al", "N", "In", "N", "Al", "N", "In", "N", "Al", "N", "Al", "N", "Al", "N", "Al", "N", "In", "N", "Al", "N", "Al", "N", "In", "N", "Al", "N", "Al", "N", "Al", "N"], "positions_A": [[0.0, 1.871, 1.3], [0.0, 1.871, 3.251], [1.62, 0.935, 3.902], [1.62, 0.935, 0.65], [0.0, 1.871, 6.502], [0.0, 1.871, 8.453], [1.62, 0.935, 9.104], [1.62, 0.935, 5.852], [-1.62, 4.677, 1.3], [-1.62, 4.677, 3.251], [0.0, 3.741, 3.902], [0.0, 3.741, 0.65], [-1.62, 4.677, 6.502], [-1.62, 4.677, 8.453], [0.0, 3.741, 9.104], [0.0, 3.741, 5.852], [3.24, 1.871, 1.3], [3.24, 1.871, 3.251], [4.86, 0.935, 3.902], [4.86, 0.935, 0.65], [3.24, 1.871, 6.502], [3.24, 1.871, 8.453], [4.86, 0.935, 9.104], [4.86, 0.935, 5.852], [1.62, 4.677, 1.3], [1.62, 4.677, 3.251], [3.24, 3.741, 3.902], [3.24, 3.741, 0.65], [1.62, 4.677, 6.502], [1.62, 4.677, 8.453], [3.24, 3.741, 9.104], [3.24, 3.741, 5.852]]}, "structure_after_relaxing": {"cell_A": [[6.48, 0.0, 0.0], [-3.24, 5.612, 0.0], [0.0, 0.0, 10.453]], "symbols": ["In", "N", "Al", "N", "In", "N", "Al", "N", "In", "N", "Al", "N", "Al", "N", "Al", "N", "Al", "N", "In", "N", "Al", "N", "Al", "N", "In", "N", "Al", "N", "Al", "N", "Al", "N"], "positions_A": [[0.012, 1.883, 1.263], [0.13, 1.956, 3.45], [1.659, 0.954, 3.956], [1.757, 0.988, 0.519], [0.042, 1.865, 6.552], [-0.0, 1.854, 8.682], [1.645, 0.929, 9.097], [1.785, 0.87, 5.848], [-1.644, 4.672, 1.329], [-1.628, 4.67, 3.494], [0.014, 3.762, 4.025], [-0.024, 3.772, 0.431], [-1.602, 4.689, 6.507], [-1.631, 4.686, 8.436], [-0.013, 3.756, 9.049], [0.014, 3.889, 5.909], [3.218, 1.888, 1.214], [3.102, 1.967, 3.168], [4.808, 0.95, 3.952], [4.716, 1.007, 0.543], [3.237, 1.861, 6.573], [3.221, 1.869, 8.46], [4.821, 0.935, 9.09], [4.735, 0.86, 6.072], [1.635, 4.653, 1.267], [1.626, 4.521, 3.411], [3.224, 3.715, 3.998], [3.253, 3.59, 0.463], [1.619, 4.667, 6.572], [1.625, 4.667, 8.486], [3.243, 3.722, 9.033], [3.244, 3.721, 5.937]]}}, "second_layer": {"material": "Al0.0625Ga0.9375N", "cell": "one special quasirandom structure of 32 atoms", "unstrained_a_by_Vegards_law_A": 3.177, "mean_strain_in_plane_percent": 1.98, "strain_along_growth_axis_percent": -0.91, "mean_tensile_stress_in_plane_GPa": 8.5, "mean_bond_lengths_A": {"Al–N": 1.916, "Ga–N": 1.967}, "band_gap_eV": {"HSE06": 3.082, "HSE06 with spin–orbit coupling": 3.083}, "HSE06_valleys_above_conduction_edge_eV": {"Γ": [0.0], "U": [2.26, 2.26, 2.26], "M": [2.91, 2.91, 2.91], "K": [3.37]}, "r2SCAN_splitting_of_top_two_valence_bands_by_strain_and_the_cells_low_symmetry_eV": 0.122, "structure_before_relaxing": {"cell_A": [[6.48, 0.0, 0.0], [-3.24, 5.612, 0.0], [0.0, 0.0, 10.215]], "symbols": ["Al", "N", "Ga", "N", "Ga", "N", "Ga", "N", "Ga", "N", "Ga", "N", "Ga", "N", "Ga", "N", "Ga", "N", "Ga", "N", "Ga", "N", "Ga", "N", "Ga", "N", "Ga", "N", "Ga", "N", "Ga", "N"], "positions_A": [[0.0, 1.871, 1.277], [0.0, 1.871, 3.192], [1.62, 0.935, 3.831], [1.62, 0.935, 0.638], [0.0, 1.871, 6.384], [0.0, 1.871, 8.3], [1.62, 0.935, 8.938], [1.62, 0.935, 5.746], [-1.62, 4.677, 1.277], [-1.62, 4.677, 3.192], [0.0, 3.741, 3.831], [0.0, 3.741, 0.638], [-1.62, 4.677, 6.384], [-1.62, 4.677, 8.3], [0.0, 3.741, 8.938], [0.0, 3.741, 5.746], [3.24, 1.871, 1.277], [3.24, 1.871, 3.192], [4.86, 0.935, 3.831], [4.86, 0.935, 0.638], [3.24, 1.871, 6.384], [3.24, 1.871, 8.3], [4.86, 0.935, 8.938], [4.86, 0.935, 5.746], [1.62, 4.677, 1.277], [1.62, 4.677, 3.192], [3.24, 3.741, 3.831], [3.24, 3.741, 0.638], [1.62, 4.677, 6.384], [1.62, 4.677, 8.3], [3.24, 3.741, 8.938], [3.24, 3.741, 5.746]]}, "structure_after_relaxing": {"cell_A": [[6.48, 0.0, 0.0], [-3.24, 5.612, 0.0], [0.0, 0.0, 10.242]], "symbols": ["Al", "N", "Ga", "N", "Ga", "N", "Ga", "N", "Ga", "N", "Ga", "N", "Ga", "N", "Ga", "N", "Ga", "N", "Ga", "N", "Ga", "N", "Ga", "N", "Ga", "N", "Ga", "N", "Ga", "N", "Ga", "N"], "positions_A": [[0.0, 1.871, 1.262], [-0.0, 1.871, 3.163], [1.614, 0.939, 3.814], [1.584, 0.956, 0.675], [0.0, 1.871, 6.386], [0.0, 1.871, 8.339], [1.618, 0.937, 8.955], [1.618, 0.937, 5.773], [-1.619, 4.677, 1.262], [-1.62, 4.677, 3.217], [-0.0, 3.735, 3.814], [0.0, 3.7, 0.675], [-1.618, 4.677, 6.384], [-1.617, 4.678, 8.344], [-0.0, 3.739, 8.955], [-0.0, 3.739, 5.773], [3.24, 1.87, 1.262], [3.24, 1.871, 3.217], [4.866, 0.939, 3.814], [4.896, 0.956, 0.675], [3.24, 1.869, 6.384], [3.24, 1.867, 8.344], [4.862, 0.937, 8.955], [4.862, 0.937, 5.773], [1.619, 4.677, 1.262], [1.62, 4.677, 3.217], [3.24, 3.741, 3.824], [3.24, 3.741, 0.656], [1.618, 4.677, 6.384], [1.617, 4.678, 8.344], [3.24, 3.741, 8.945], [3.24, 3.741, 5.781]]}}, "superlattice_before_relaxing": {"cell_A": [[6.48, 0.0, 0.0], [-3.24, 5.612, 0.0], [0.0, 0.0, 31.042]], "symbols": ["In", "N", "Al", "N", "In", "N", "Al", "N", "In", "N", "Al", "N", "Al", "N", "Al", "N", "Al", "N", "In", "N", "Al", "N", "Al", "N", "In", "N", "Al", "N", "Al", "N", "Al", "N", "In", "N", "Al", "N", "In", "N", "Al", "N", "Al", "N", "In", "N", "In", "N", "Al", "N", "Al", "N", "Ga", "N", "Ga", "N", "Ga", "N", "Ga", "N", "Ga", "N", "Ga", "N", "Ga", "N", "Ga", "N", "Ga", "N", "Ga", "N", "Ga", "N", "Ga", "N", "Ga", "N", "Ga", "N", "Ga", "N", "Al", "N", "Ga", "N", "Ga", "N", "Ga", "N", "Ga", "N", "Ga", "N", "Ga", "N", "Ga", "N"], "positions_A": [[0.012, 1.883, 1.263], [0.13, 1.956, 3.45], [1.659, 0.954, 3.956], [1.757, 0.988, 0.519], [0.042, 1.865, 6.552], [-0.0, 1.854, 8.682], [1.645, 0.929, 9.097], [1.785, 0.87, 5.848], [-1.644, 4.672, 1.329], [-1.628, 4.67, 3.494], [0.014, 3.762, 4.025], [-0.024, 3.772, 0.431], [-1.602, 4.689, 6.507], [-1.631, 4.686, 8.436], [-0.013, 3.756, 9.049], [0.014, 3.889, 5.909], [3.218, 1.888, 1.214], [3.102, 1.967, 3.168], [4.808, 0.95, 3.952], [4.716, 1.007, 0.543], [3.237, 1.861, 6.573], [3.221, 1.869, 8.46], [4.821, 0.935, 9.09], [4.735, 0.86, 6.072], [1.635, 4.653, 1.267], [1.626, 4.521, 3.411], [3.224, 3.715, 3.998], [3.253, 3.59, 0.463], [1.619, 4.667, 6.572], [1.625, 4.667, 8.486], [3.243, 3.722, 9.033], [3.244, 3.721, 5.937], [0.012, 1.883, 11.716], [0.13, 1.956, 13.902], [1.659, 0.954, 14.409], [1.757, 0.988, 10.971], [-1.644, 4.672, 11.782], [-1.628, 4.67, 13.946], [0.014, 3.762, 14.477], [-0.024, 3.772, 10.883], [3.218, 1.888, 11.667], [3.102, 1.967, 13.62], [4.808, 0.95, 14.405], [4.716, 1.007, 10.996], [1.635, 4.653, 11.72], [1.626, 4.521, 13.864], [3.224, 3.715, 14.451], [3.253, 3.59, 10.916], [-0.0, 1.871, 16.941], [-0.0, 1.871, 18.842], [1.614, 0.939, 19.493], [1.584, 0.956, 16.354], [-0.0, 1.871, 22.065], [0.0, 1.871, 24.017], [1.618, 0.937, 24.634], [1.618, 0.937, 21.451], [-1.619, 4.677, 16.941], [-1.62, 4.677, 18.896], [-0.0, 3.735, 19.493], [-0.0, 3.7, 16.354], [-1.618, 4.677, 22.063], [-1.617, 4.678, 24.022], [-0.0, 3.739, 24.634], [-0.0, 3.739, 21.451], [3.24, 1.87, 16.941], [3.24, 1.871, 18.896], [4.866, 0.939, 19.493], [4.896, 0.956, 16.354], [3.24, 1.869, 22.063], [3.24, 1.867, 24.022], [4.862, 0.937, 24.634], [4.862, 0.937, 21.451], [1.619, 4.677, 16.941], [1.62, 4.677, 18.896], [3.24, 3.741, 19.503], [3.24, 3.741, 16.334], [1.618, 4.677, 22.063], [1.617, 4.678, 24.022], [3.24, 3.741, 24.624], [3.24, 3.741, 21.46], [-0.0, 1.871, 27.183], [-0.0, 1.871, 29.084], [1.614, 0.939, 29.735], [1.584, 0.956, 26.596], [-1.619, 4.677, 27.183], [-1.62, 4.677, 29.138], [-0.0, 3.735, 29.735], [-0.0, 3.7, 26.596], [3.24, 1.87, 27.183], [3.24, 1.871, 29.138], [4.866, 0.939, 29.735], [4.896, 0.956, 26.596], [1.619, 4.677, 27.183], [1.62, 4.677, 29.138], [3.24, 3.741, 29.745], [3.24, 3.741, 26.576]]}, "superlattice_after_relaxing": {"cell_A": [[6.48, 0.0, 0.0], [-3.24, 5.612, 0.0], [0.0, 0.0, 31.042]], "symbols": ["In", "N", "Al", "N", "In", "N", "Al", "N", "In", "N", "Al", "N", "Al", "N", "Al", "N", "Al", "N", "In", "N", "Al", "N", "Al", "N", "In", "N", "Al", "N", "Al", "N", "Al", "N", "In", "N", "Al", "N", "In", "N", "Al", "N", "Al", "N", "In", "N", "In", "N", "Al", "N", "Al", "N", "Ga", "N", "Ga", "N", "Ga", "N", "Ga", "N", "Ga", "N", "Ga", "N", "Ga", "N", "Ga", "N", "Ga", "N", "Ga", "N", "Ga", "N", "Ga", "N", "Ga", "N", "Ga", "N", "Ga", "N", "Al", "N", "Ga", "N", "Ga", "N", "Ga", "N", "Ga", "N", "Ga", "N", "Ga", "N", "Ga", "N"], "positions_A": [[0.02, 1.877, 1.368], [0.128, 1.951, 3.531], [1.659, 0.944, 4.008], [1.747, 1.003, 0.584], [0.04, 1.861, 6.571], [-0.005, 1.853, 8.696], [1.643, 0.927, 9.101], [1.785, 0.864, 5.889], [-1.629, 4.675, 1.366], [-1.628, 4.667, 3.536], [0.01, 3.762, 4.074], [-0.017, 3.736, 0.492], [-1.607, 4.685, 6.535], [-1.639, 4.685, 8.452], [-0.017, 3.759, 9.052], [0.011, 3.888, 5.95], [3.216, 1.886, 1.279], [3.095, 1.958, 3.222], [4.799, 0.942, 3.996], [4.73, 1.02, 0.633], [3.235, 1.861, 6.599], [3.216, 1.872, 8.477], [4.813, 0.934, 9.094], [4.731, 0.857, 6.109], [1.626, 4.656, 1.317], [1.619, 4.516, 3.46], [3.221, 3.712, 4.034], [3.251, 3.59, 0.572], [1.618, 4.665, 6.598], [1.623, 4.666, 8.502], [3.239, 3.722, 9.05], [3.241, 3.719, 5.966], [0.005, 1.882, 11.67], [0.122, 1.958, 13.824], [1.624, 0.974, 14.394], [1.757, 0.987, 10.964], [-1.643, 4.679, 11.781], [-1.625, 4.682, 13.941], [0.007, 3.732, 14.449], [-0.031, 3.782, 10.878], [3.21, 1.886, 11.663], [3.093, 1.961, 13.614], [4.821, 0.968, 14.384], [4.702, 1.005, 10.99], [1.624, 4.657, 11.718], [1.608, 4.532, 13.859], [3.218, 3.718, 14.397], [3.248, 3.593, 10.93], [0.021, 1.876, 16.962], [0.021, 1.874, 18.851], [1.619, 0.933, 19.5], [1.599, 0.969, 16.303], [0.002, 1.872, 22.042], [0.003, 1.875, 23.99], [1.619, 0.94, 24.599], [1.622, 0.934, 21.446], [-1.621, 4.679, 16.911], [-1.618, 4.679, 18.871], [0.002, 3.737, 19.486], [0.001, 3.695, 16.339], [-1.611, 4.678, 22.052], [-1.611, 4.679, 24.003], [0.005, 3.739, 24.613], [0.002, 3.741, 21.436], [3.227, 1.876, 16.984], [3.237, 1.875, 18.918], [4.877, 0.936, 19.47], [4.895, 0.956, 16.506], [3.248, 1.868, 22.041], [3.245, 1.868, 23.995], [4.868, 0.937, 24.599], [4.868, 0.937, 21.429], [1.625, 4.652, 16.958], [1.629, 4.664, 18.902], [3.249, 3.744, 19.507], [3.241, 3.719, 16.292], [1.621, 4.68, 22.041], [1.618, 4.679, 23.995], [3.242, 3.744, 24.587], [3.248, 3.744, 21.454], [0.001, 1.866, 27.144], [-0.002, 1.857, 29.044], [1.631, 0.947, 29.682], [1.584, 0.96, 26.553], [-1.623, 4.685, 27.135], [-1.63, 4.687, 29.084], [-0.005, 3.737, 29.637], [0.004, 3.702, 26.573], [3.244, 1.869, 27.121], [3.243, 1.868, 29.059], [4.849, 0.956, 29.705], [4.901, 0.957, 26.552], [1.628, 4.686, 27.147], [1.631, 4.69, 29.103], [3.247, 3.723, 29.681], [3.24, 3.745, 26.534]]}, "run_times": ["r²SCAN+rVV10 relaxation of the 32-atom cell in our DFT code (32 atoms): 24 s on 16 vCPUs (Intel Xeon).", "HSE06 levels of the 32-atom cell in our DFT code (32 atoms): 48 s on 16 vCPUs (Intel Xeon).", "r²SCAN+rVV10 relaxation of a random cell of 256 atoms in our DFT code, 12 runs (256 atoms): 124 to 735 s each on 32 vCPUs (AMD EPYC, Intel Xeon).", "HSE06 levels of a random cell of 256 atoms in our DFT code, 6 runs (256 atoms): 92 to 292 s each on 32 vCPUs (AMD EPYC, Intel Xeon).", "HSE06 levels of a random cell of 256 atoms in our DFT code, 6 runs (256 atoms): 14 to 20 s each on one H100."]}